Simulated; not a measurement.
{"formula": "CaEuRh2In4", "space_group": "Amm2", "property": "magnetic ground state among collinear orders", "method": {"name": "r²SCAN", "program": "dft", "known_error": "On compounds whose moments are Eu's in our tests, it told rightly whether a magnet has a net moment or is an antiferromagnet in 40 of 65, gave a net moment to 25 of the 51 antiferromagnets, and gave moments to all 6 that have no magnetic order. Its competing phases and elements may have used any of our builds. Put on one zero, their energies agreed within 0.13 meV per atom in nine of ten, but about one magnetic run in fifty ended in another state."}, "notes": ["The moments are spins alone, and a site's is that within a sphere whose radius is about 0.4 of its atom's shortest bond.", "A label such as Rh2 counts that element's sites, in the structure's order.", "r²SCAN puts Eu's filled 4f levels too high, which narrows the gap of a compound of divalent Eu or closes it, and its volume can be 5% too small. It also binds trivalent Eu too weakly, by about 0.6 eV for each Eu atom beyond its usual error, in our test against measurement.", "r²SCAN can choose the wrong magnetic order in a metal."], "caution": "Some of these results are doubtful; see the notes after them.", "structure": {"cell": {"a": 8.013, "b": 4.331, "c": 10.396}, "sites": [["Ca", "2a", 0, 0, 0], ["Eu", "2b", 0.5, 0, 0.1264], ["Rh", "2a", 0, 0, 0.2801], ["Rh", "2b", 0.5, 0, 0.8468], ["In", "4c", 0.1954, 0, 0.7128], ["In", "4c", 0.2993, 0, 0.4138]], "relaxed_in": "r²SCAN", "starting_structure": "a calculated one from the Open Quantum Materials Database"}, "values": {"magnetic_order": "antiferromagnetic", "kind_of_order_is_decided_in_this_method": false, "net_moment_μB_per_formula_unit": 0.0, "site_moments_μB": {"Eu": [6.72, -6.72], "Rh2": [0.09, -0.09]}, "list_of_orders": [{"order": "parallel spins", "energy_meV_per_magnetic_atom": 0}, {"order": "the ground state's order (spins opposed in none of the Eu–Eu pairs at 4.37 Å, none at 5.63 Å and all at 7.95 Å)", "energy_meV_per_magnetic_atom": 0.3}, {"order": "spins opposed in all of the Eu–Eu pairs at 4.37 Å, half at 5.63 Å and none at 7.95 Å", "energy_meV_per_magnetic_atom": 3.2}, {"order": "spins opposed in all of the Eu–Eu pairs at 4.37 Å, half at 5.63 Å and all at 7.95 Å", "energy_meV_per_magnetic_atom": 4.6}]}, "ground_state": {"method": "r²SCAN", "program": "dft", "energy_above_hull_meV_per_atom": 2}, "notes_on_the_results": {"notes": ["By their coarse meshes of k-points, the list's energies can be several meV off.", "The magnetic order is undecided, since the lowest states are too close to rank with confidence. One of them has a net moment of 6.9 μB per formula unit, and the values are for another. Spins are parallel out to 5.63 Å, and opposed in all of the Eu–Eu pairs at 8.01 Å and in none at 8.32 Å. The spins form alternating (100) layers, 8.0 Å apart.", "This is the lowest state found from seven collinear starts. The list's distances and energies, per Eu, are from rougher runs with fewer k-points, on the structure relaxed from parallel spins. With the two compared states relaxed and with the full k-points, this state lies 1.0 meV per Eu below parallel spins. The list leaves out further states, from +6.8 up."]}}